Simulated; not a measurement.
{"series": "Sn adatoms at steps of Ir", "what_changes": "the step", "about": "These values are gathered from the members' own records, and the series may have further members that aren't given here. A pair of members is compared in the methods that have both. The methods disagree on it if two put it in opposite orders, each by more than any stated margin, and it's otherwise too close to tell if one is within that margin. Signs are counted likewise. A percentage is null where the mean size is within the margin. Agreement between methods doesn't show that they're right.", "quantities": [{"quantity": "barrier for hopping along the step's foot, in eV", "methods_and_checks": ["Plane-wave PAW in the DFT code. Sites and paths were searched on a learned potential that was corrected to each member's first method, and were converged in every semilocal one, while any hybrid's values are single points. The steps lie only four to six rows apart, and wider terraces weren't tried. That, the slab's thinness and its k-mesh can each move a small value by a large part of itself. A barrier for hopping is the highest saddle on the lowest route that was found from the adatom's lowest site to a copy of it, less that site's energy. Against 5 measured barriers along steps, r²SCAN+rVV10's median error is 35% (0.27 eV), and against 10 measured Ehrlich–Schwoebel barriers it is 0.15 eV (120% of their mean size), with 0.68 eV the worst. PBEsol's are 39% and 136%, and RPBE's 30% and 98%. Always guessing the median measured value would err by 18% and 0.05 eV (44%), so both miss our marks. It was noticed afterwards that one measured descent probably counts from a trap at the step's brink. Counted so, r²SCAN+rVV10's median error falls to 0.10 eV (85%), which still misses. Real steps have kinks, at which descent can be easier."], "members": [{"member": "a B step (with a triangular microfacet) of Ir(111)", "note": "Its own record lists a doubt.", "r²SCAN+rVV10": 0.463, "PBEsol": 0.472, "RPBE": 0.369}, {"member": "a close-packed step of Ir(100)", "r²SCAN+rVV10": 0.572, "PBEsol": 0.549, "RPBE": 0.483}, {"member": "an A step (with a square microfacet) of Ir(111)", "r²SCAN+rVV10": 0.614, "PBEsol": 0.604, "RPBE": 0.53}], "agreement": {"margin": 0.02, "all methods": {"on_each_member's_sign": {"agree": 3, "disagree": 0}, "on_each_pair's_order": {"agree": 3, "disagree": 0}}, "PBEsol against r²SCAN+rVV10": {"on_each_member's_sign": {"agree": 3, "disagree": 0}, "on_each_pair's_order": {"agree": 3, "disagree": 0}, "mean_difference": -0.008, "mean_absolute_difference_as_percent_of_the_mean_size": 2.5, "mean_absolute_difference_in_changes_between_members_as_percent_of_their_mean_size": 21.2}, "RPBE against r²SCAN+rVV10": {"on_each_member's_sign": {"agree": 3, "disagree": 0}, "on_each_pair's_order": {"agree": 3, "disagree": 0}, "mean_difference": -0.089, "mean_absolute_difference_as_percent_of_the_mean_size": 16.2, "mean_absolute_difference_in_changes_between_members_as_percent_of_their_mean_size": 6.6}}}, {"quantity": "Ehrlich–Schwoebel barrier, by a hop, in eV", "methods_and_checks": ["Plane-wave PAW in the DFT code. Sites and paths were searched on a learned potential that was corrected to each member's first method, and were converged in every semilocal one, while any hybrid's values are single points. The steps lie only four to six rows apart, and wider terraces weren't tried. That, the slab's thinness and its k-mesh can each move a small value by a large part of itself. An Ehrlich–Schwoebel barrier is the descent's saddle less that of the terrace's hop. Against 5 measured barriers along steps, r²SCAN+rVV10's median error is 35% (0.27 eV), and against 10 measured Ehrlich–Schwoebel barriers it is 0.15 eV (120% of their mean size), with 0.68 eV the worst. PBEsol's are 39% and 136%, and RPBE's 30% and 98%. Always guessing the median measured value would err by 18% and 0.05 eV (44%), so both miss our marks. It was noticed afterwards that one measured descent probably counts from a trap at the step's brink. Counted so, r²SCAN+rVV10's median error falls to 0.10 eV (85%), which still misses. Real steps have kinks, at which descent can be easier."], "members": [{"member": "a B step (with a triangular microfacet) of Ir(111)", "note": "Its own record lists a doubt.", "r²SCAN+rVV10": 0.198, "PBEsol": 0.189, "RPBE": 0.163}, {"member": "a close-packed step of Ir(100)", "r²SCAN+rVV10": 0.366, "PBEsol": 0.331, "RPBE": 0.279}, {"member": "an A step (with a square microfacet) of Ir(111)", "r²SCAN+rVV10": 0.043, "PBEsol": 0.006, "RPBE": 0.012}], "agreement": {"margin": 0.02, "all methods": {"on_each_member's_sign": {"agree": 2, "disagree": 0, "too_close_to_tell": 1}, "on_each_pair's_order": {"agree": 3, "disagree": 0}}, "PBEsol against r²SCAN+rVV10": {"on_each_member's_sign": {"agree": 2, "disagree": 0, "too_close_to_tell": 1}, "on_each_pair's_order": {"agree": 3, "disagree": 0}, "mean_difference": -0.027, "mean_absolute_difference_as_percent_of_the_mean_size": 13.3, "mean_absolute_difference_in_changes_between_members_as_percent_of_their_mean_size": 8.7}, "RPBE against r²SCAN+rVV10": {"on_each_member's_sign": {"agree": 2, "disagree": 0, "too_close_to_tell": 1}, "on_each_pair's_order": {"agree": 3, "disagree": 0}, "mean_difference": -0.051, "mean_absolute_difference_as_percent_of_the_mean_size": 25.2, "mean_absolute_difference_in_changes_between_members_as_percent_of_their_mean_size": 17.3}}}, {"quantity": "energy at the step's foot, from the terrace, in eV", "methods_and_checks": ["Plane-wave PAW in the DFT code. Sites and paths were searched on a learned potential that was corrected to each member's first method, and were converged in every semilocal one, while any hybrid's values are single points. The steps lie only four to six rows apart, and wider terraces weren't tried. That, the slab's thinness and its k-mesh can each move a small value by a large part of itself. It is negative where the step's foot binds the adatom more strongly than the terrace does. It wasn't checked against measurements."], "members": [{"member": "a B step (with a triangular microfacet) of Ir(111)", "note": "Its own record lists a doubt.", "r²SCAN+rVV10": -0.792, "PBEsol": -0.82, "RPBE": -0.571}, {"member": "a close-packed step of Ir(100)", "r²SCAN+rVV10": -0.169, "PBEsol": -0.183, "RPBE": -0.08}, {"member": "an A step (with a square microfacet) of Ir(111)", "r²SCAN+rVV10": -1.183, "PBEsol": -1.188, "RPBE": -0.942}], "agreement": {"margin": 0.02, "all methods": {"on_each_member's_sign": {"agree": 3, "disagree": 0}, "on_each_pair's_order": {"agree": 3, "disagree": 0}}, "PBEsol against r²SCAN+rVV10": {"on_each_member's_sign": {"agree": 3, "disagree": 0}, "on_each_pair's_order": {"agree": 3, "disagree": 0}, "mean_difference": -0.0157, "mean_absolute_difference_as_percent_of_the_mean_size": 2.2, "mean_absolute_difference_in_changes_between_members_as_percent_of_their_mean_size": 2.3}, "RPBE against r²SCAN+rVV10": {"on_each_member's_sign": {"agree": 3, "disagree": 0}, "on_each_pair's_order": {"agree": 3, "disagree": 0}, "mean_difference": 0.184, "mean_absolute_difference_as_percent_of_the_mean_size": 25.7, "mean_absolute_difference_in_changes_between_members_as_percent_of_their_mean_size": 15.0}}}, {"quantity": "adsorption energy at the step's foot, in eV", "methods_and_checks": ["Plane-wave PAW in the DFT code. Sites and paths were searched on a learned potential that was corrected to each member's first method, and were converged in every semilocal one, while any hybrid's values are single points. The steps lie only four to six rows apart, and wider terraces weren't tried. That, the slab's thinness and its k-mesh can each move a small value by a large part of itself. An adsorption energy is from the clean slab and the free atom, and is negative where the atom binds. Against 26 measured adsorption energies of metal atoms, nearly all on metals, r²SCAN+rVV10's median error is 26% (0.53 eV; always guessing the measured median gives 15%), and it binds too strongly in 21. That misses our mark of 10%."], "members": [{"member": "a B step (with a triangular microfacet) of Ir(111)", "note": "Its own record lists a doubt.", "r²SCAN+rVV10": -5.786, "PBEsol": -5.842, "RPBE": -4.705}, {"member": "a close-packed step of Ir(100)", "r²SCAN+rVV10": -6.154, "PBEsol": -6.149, "RPBE": -5.036}, {"member": "an A step (with a square microfacet) of Ir(111)", "r²SCAN+rVV10": -6.176, "PBEsol": -6.182, "RPBE": -5.054}], "agreement": {"margin": 0.02, "all methods": {"on_each_member's_sign": {"agree": 3, "disagree": 0}, "on_each_pair's_order": {"agree": 2, "disagree": 0, "too_close_to_tell": 1}}, "PBEsol against r²SCAN+rVV10": {"on_each_member's_sign": {"agree": 3, "disagree": 0}, "on_each_pair's_order": {"agree": 3, "disagree": 0}, "mean_difference": -0.019, "mean_absolute_difference_as_percent_of_the_mean_size": 0.4, "mean_absolute_difference_in_changes_between_members_as_percent_of_their_mean_size": 15.6}, "RPBE against r²SCAN+rVV10": {"on_each_member's_sign": {"agree": 3, "disagree": 0}, "on_each_pair's_order": {"agree": 2, "disagree": 0, "too_close_to_tell": 1}, "mean_difference": 1.11, "mean_absolute_difference_as_percent_of_the_mean_size": 18.3, "mean_absolute_difference_in_changes_between_members_as_percent_of_their_mean_size": 10.5}}}]}